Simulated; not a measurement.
{"material": "amorphous SiO₂/largely crystalline HfO₂ with an oxide layer of 75% Yb and 25% Ti", "family": "dipole layers between amorphous silica and largely crystalline hafnia", "design": {"dopant": "Ti", "codopant": "Yb", "share": 75}, "added_cations_1e14_per_cm2": {"Ti": 1.81, "Yb": 5.44}, "method": "Learned potentials made this structure. NEP89 quenched the two films, and PET-MAD relaxed them, and then, with every mass set to 25 u, melted the middle of the stack at 5000 K, held it at 3200 K for 4.5 ps, cooled it to 1400 K in 9 ps and then to 100 K, and relaxed it. r²SCAN in VASP at 420 eV (PAW, Γ point, dipole correction) then relaxed it for up to 12 steps, towards 0.12 eV/Å. Atoms tagged 0 stayed where the potentials put them, and those tagged 2 moved as one body. A threshold shift is the vacuum step of a blank, which is the same stack with a layer of HfO₂, less this stack's. The learned potential is poor for open 4f shells, so it melted Lu in place of Yb, and only the DFT relaxation tells the two apart. There Yb is trivalent, with its 4f electrons held in the core, so their levels are left out of the gap. Our DFT code has no PAW file of Eu, Gd or Yb with 4f in the core, so VASP calculated these cells. The undoped ones are our DFT code's.", "check_against_measurements": "This method missed its check: for six elements, differences between mean shifts were 0.32 V off, where 0.25 was allowed and predicting no change gives 0.44. That supports a large change's direction, and not its size. The other quantities are unchecked. Measured with Ti alone, in other stacks: about +0.25 V for 1 nm of its oxide (Maeng et al., Applied Physics Letters 96, 082905, 2010). No measured shift was compared for Yb.", "limits": "There is no silicon channel, gate metal or fixed charge, and the layer was put at the interface by hand. The potentials have no explicit long-range electrostatics. PET-MAD's energies favour large dipoles more than r²SCAN's do, so it probably exaggerates differences between layers. The slab's free faces can set its gap. The melt's height is fixed by an assumed volume for each oxide, which the added thickness mostly repeats.", "note": "This is one small glass. Its step scatters from glass to glass by 0.6 to 1.2 V, depending on the layer, so only the mean of many is a prediction. A state's shares are of its weight inside VASP's PAW spheres, and another division would give other shares.", "zero_of_the_shifts": "The blank only adds HfO₂ to HfO₂, which should shift nothing, yet its vacuum step lies 0.26 ± 0.05 V from that of the stack with no layer, for an unknown cause. So the zero of these shifts is unsure by about that much, and those from the blank were mostly more negative than the measured ones. This layer's mean shift is negative from the blank and positive from the stack with no layer, so the calculation doesn't show which way it moves a threshold.", "threshold_shift_of_all_cells_V": {"mean": -0.137, "standard_error": 0.068, "cells": 126, "mean_from_the_stack_with_no_layer": 0.123}, "r2SCAN": {"vacuum_step_hafnia_less_silica_eV": -1.646, "slab_gap_eV": 3.128, "highest_filled_state_shares": {"O": 0.98, "Si": 0.02, "Hf": 0.0, "Yb": 0.0, "Ti": 0.0}, "lowest_empty_state_shares": {"O": 0.09, "Si": 0.0, "Hf": 0.02, "Yb": 0.01, "Ti": 0.88}, "threshold_shift_V": 0.696, "largest_force_left_eV_per_angstrom": 0.175, "dopants": {"Ti": {"effective_coordination_number": 3.92, "oxygen_bond_angstrom": 1.852, "share_of_its_oxygens_on_Si": 0.25, "share_of_its_oxygens_on_Hf": 0.5}, "Yb": {"effective_coordination_number": 5.3, "oxygen_bond_angstrom": 2.194, "share_of_its_oxygens_on_Si": 0.35, "share_of_its_oxygens_on_Hf": 0.69}}, "Si_O_Si_bridges": 40, "oxygens_on_one_Si": 16, "O_O_bonds": 0}, "structure_from_the_learned_potentials": {"cell_angstrom": [10.5, 10.5, 29.0], "elements": "O O O O Si O O Si O O O Si O O Si O O Si O O O O O O O O O O Si O Si O Si O O Si O Si O O O O Si O Si O O Si O O Si Si Si O O Si O O O O O Si Si O Si Si O Si Si Si O O O O O O O O O O Hf Hf Hf Hf Hf O Hf O O Hf Hf O O O O O O O O Hf O O O Hf Hf O Hf O O Hf Hf O Hf O O Hf O O O O O O Hf O O Hf Hf Hf O O Hf Hf Hf O Hf O O O O O O O O O O Yb O Yb Yb O O O O O O O O Yb Yb Ti O O O Yb Ti", "tags": "010000101011000010001100101101100111011101101010101010001111111000110110212121212221211122121222221122121221111222212111122112112111222211111221111111111111111111111", "positions_angstrom": [[1.927, 1.31, 7.748], [0.673, 6.468, 11.967], [3.949, 4.829, 5.976], [0.362, 1.265, 5.627], [1.901, 1.433, 6.115], [4.692, 8.739, 5.492], [3.758, 8.534, 17.018], [2.369, 4.428, 6.106], [7.216, 10.063, 13.874], [0.579, 6.617, 7.55], [1.254, 3.329, 12.181], [3.195, 7.584, 15.833], [9.398, 4.539, 7.327], [5.057, 4.369, 8.177], [8.849, 8.543, 6.172], [2.846, 0.21, 5.6], [3.027, 4.803, 13.884], [0.757, 1.27, 8.864], [10.086, 7.746, 5.451], [2.122, 8.178, 5.971], [1.692, 0.543, 12.722], [9.108, 3.793, 11.476], [7.41, 8.107, 5.539], [7.438, 3.297, 8.553], [6.078, 0.951, 11.877], [5.612, 6.641, 6.786], [4.794, 8.083, 9.84], [4.751, 0.438, 14.123], [5.364, 5.053, 6.746], [9.882, 1.433, 12.056], [7.966, 4.94, 11.574], [6.166, 9.104, 7.61], [8.04, 3.655, 7.076], [6.626, 4.7, 10.61], [0.124, 5.322, 9.636], [10.339, 8.345, 8.426], [9.86, 1.13, 8.059], [0.606, 5.383, 16.181], [5.278, 2.598, 9.947], [0.396, 2.581, 9.811], [2.357, 2.89, 5.553], [5.336, 9.008, 12.328], [10.224, 6.497, 10.722], [6.804, 4.389, 6.265], [0.117, 0.602, 13.248], [1.598, 4.3, 7.562], [3.999, 6.777, 12.07], [5.981, 8.136, 6.303], [3.521, 1.124, 11.164], [1.528, 5.65, 5.352], [5.065, 1.196, 10.644], [9.491, 1.085, 6.472], [6.103, 3.796, 9.327], [8.904, 10.156, 6.02], [3.611, 9.394, 7.798], [0.962, 7.053, 6.033], [6.112, 10.33, 16.378], [0.737, 9.398, 7.792], [10.362, 7.915, 9.948], [1.27, 0.231, 10.053], [8.652, 6.309, 11.056], [5.841, 10.376, 13.078], [4.281, 8.217, 11.388], [8.875, 8.168, 7.746], [4.966, 9.235, 8.689], [0.256, 5.11, 8.065], [2.846, 9.033, 11.402], [10.423, 2.82, 11.364], [3.306, 9.262, 6.199], [2.29, 0.064, 11.285], [5.274, 0.079, 9.514], [8.444, 2.309, 6.252], [2.384, 6.554, 23.586], [5.75, 2.725, 19.637], [2.379, 1.305, 23.589], [4.306, 5.473, 17.766], [5.881, 8.994, 23.645], [9.384, 2.816, 19.896], [4.128, 1.344, 21.635], [2.184, 8.349, 14.797], [9.382, 5.183, 22.115], [4.132, 2.597, 23.219], [0.633, 7.846, 23.217], [9.291, 4.181, 18.243], [7.63, 7.847, 23.216], [2.316, 5.495, 20.031], [0.771, 6.786, 19.45], [0.602, 0.338, 18.169], [7.631, 1.347, 21.634], [0.632, 2.596, 23.218], [0.654, 1.806, 19.551], [2.382, 8.994, 23.648], [0.644, 8.407, 17.564], [0.633, 4.068, 21.829], [0.628, 1.345, 21.633], [2.382, 3.746, 23.646], [9.38, 6.551, 23.587], [7.629, 6.596, 21.632], [9.137, 9.966, 16.312], [2.294, 9.664, 18.162], [5.88, 6.553, 23.587], [9.382, 3.742, 23.64], [2.527, 7.938, 19.332], [2.384, 10.433, 22.12], [9.49, 9.434, 18.313], [5.881, 1.304, 23.589], [5.881, 5.183, 22.116], [7.655, 5.606, 17.806], [4.462, 3.379, 12.459], [7.606, 6.868, 19.448], [4.037, 1.684, 19.61], [7.631, 9.32, 21.829], [5.882, 10.433, 22.119], [9.382, 8.991, 23.64], [5.882, 3.745, 23.644], [7.596, 1.74, 19.634], [4.129, 6.594, 21.63], [5.662, 7.748, 19.52], [7.647, 8.564, 18.075], [4.094, 0.385, 18.073], [5.93, 5.362, 19.961], [4.131, 4.067, 21.829], [4.131, 7.845, 23.217], [5.77, 4.702, 15.339], [7.736, 2.846, 17.923], [7.632, 2.597, 23.217], [4.289, 1.032, 15.971], [3.717, 4.684, 15.955], [4.132, 9.318, 21.83], [0.278, 6.382, 14.905], [1.174, 2.051, 16.096], [4.077, 6.467, 19.509], [9.383, 10.432, 22.117], [0.635, 9.319, 21.83], [2.382, 5.182, 22.116], [7.631, 4.069, 21.828], [6.076, 0.214, 19.915], [2.401, 0.165, 19.996], [4.469, 2.858, 16.92], [9.32, 5.442, 19.925], [2.37, 0.419, 16.334], [9.382, 1.3, 23.59], [0.63, 6.594, 21.632], [0.336, 5.666, 17.82], [1.608, 4.065, 16.009], [5.98, 4.134, 18.051], [4.28, 6.744, 14.971], [5.16, 5.244, 13.186], [5.678, 9.401, 18.289], [7.379, 5.178, 13.083], [10.164, 9.616, 13.58], [9.104, 0.234, 19.828], [9.536, 7.913, 19.655], [2.304, 6.286, 16.374], [2.413, 2.73, 19.437], [0.216, 2.771, 17.744], [8.056, 7.699, 15.311], [0.016, 8.484, 15.27], [7.821, 5.587, 15.303], [2.878, 3.038, 13.087], [2.988, 2.367, 14.84], [9.544, 4.59, 16.108], [0.098, 1.536, 14.597], [2.129, 6.686, 13.329], [7.557, 9.446, 15.547]]}, "structure_after_r2SCAN": {"cell_angstrom": [10.5, 10.5, 29.0], "elements": "O O O O Si O O Si O O O Si O O Si O O Si O O O O O O O O O O Si O Si O Si O O Si O Si O O O O Si O Si O O Si O O Si Si Si O O Si O O O O O Si Si O Si Si O Si Si Si O O O O O O O O O O Hf Hf Hf Hf Hf O Hf O O Hf Hf O O O O O O O O Hf O O O Hf Hf O Hf O O Hf Hf O Hf O O Hf O O O O O O Hf O O Hf Hf Hf O O Hf Hf Hf O Hf O O O O O O O O O O Yb O Yb Yb O O O O O O O O Yb Yb Ti O O O Yb Ti", "tags": "010000101011000010001100101101100111011101101010101010001111111000110110212121212221211122121222221122121221111222212111122112112111222211111221111111111111111111111", "positions_angstrom": [[1.927, 1.31, 7.748], [0.526, 6.434, 11.958], [3.949, 4.829, 5.976], [0.362, 1.265, 5.627], [1.901, 1.433, 6.115], [4.692, 8.739, 5.492], [3.55, 8.31, 16.882], [2.369, 4.428, 6.106], [7.086, 9.88, 13.848], [0.579, 6.617, 7.55], [1.165, 3.224, 12.153], [2.993, 7.364, 15.696], [9.398, 4.539, 7.327], [5.057, 4.369, 8.177], [8.849, 8.543, 6.172], [2.846, 0.21, 5.6], [2.939, 4.588, 13.746], [0.757, 1.27, 8.864], [10.086, 7.746, 5.451], [2.122, 8.178, 5.971], [1.572, 0.412, 12.664], [9.046, 3.749, 11.434], [7.41, 8.107, 5.539], [7.438, 3.297, 8.553], [6.02, 0.858, 11.895], [5.612, 6.641, 6.786], [4.778, 8.002, 9.76], [4.573, 0.231, 14.007], [5.364, 5.053, 6.746], [9.784, 1.335, 11.9], [7.894, 4.884, 11.542], [6.166, 9.104, 7.61], [8.04, 3.655, 7.076], [6.545, 4.645, 10.608], [0.075, 5.32, 9.628], [10.337, 8.334, 8.423], [9.86, 1.13, 8.059], [0.413, 5.153, 16.012], [5.258, 2.533, 9.903], [0.385, 2.594, 9.774], [2.357, 2.89, 5.553], [5.283, 8.851, 12.245], [10.114, 6.485, 10.691], [6.804, 4.389, 6.265], [-0.04, 0.441, 13.085], [1.598, 4.3, 7.562], [3.887, 6.645, 11.952], [5.981, 8.136, 6.303], [3.452, 1.103, 11.202], [1.528, 5.65, 5.352], [5.012, 1.177, 10.676], [9.491, 1.085, 6.472], [6.075, 3.749, 9.308], [8.904, 10.156, 6.02], [3.611, 9.394, 7.798], [0.962, 7.053, 6.033], [5.882, 10.172, 16.265], [0.747, 9.371, 7.784], [10.295, 7.91, 9.946], [1.244, 0.213, 10.022], [8.544, 6.27, 11.019], [5.738, 10.214, 13.022], [4.217, 8.091, 11.292], [8.875, 8.168, 7.746], [4.966, 9.235, 8.689], [0.256, 5.11, 8.065], [2.823, 8.97, 11.294], [10.343, 2.758, 11.308], [3.306, 9.262, 6.199], [2.246, -0.014, 11.249], [5.209, 0.039, 9.566], [8.444, 2.309, 6.252], [2.118, 6.346, 23.348], [5.534, 2.504, 19.411], [2.114, 1.097, 23.351], [4.097, 5.256, 17.579], [5.616, 8.786, 23.407], [9.15, 2.565, 19.683], [3.863, 1.136, 21.397], [1.966, 8.13, 14.679], [9.116, 4.975, 21.877], [3.866, 2.39, 22.981], [0.367, 7.638, 22.979], [9.086, 3.929, 18.056], [7.365, 7.639, 22.979], [2.07, 5.302, 19.806], [0.548, 6.59, 19.224], [0.343, 0.074, 18.018], [7.365, 1.139, 21.396], [0.366, 2.388, 22.98], [0.441, 1.575, 19.341], [2.116, 8.787, 23.411], [0.404, 8.154, 17.397], [0.368, 3.86, 21.591], [0.362, 1.138, 21.395], [2.116, 3.538, 23.409], [9.115, 6.343, 23.349], [7.363, 6.389, 21.394], [8.967, 9.774, 16.142], [2.04, 9.453, 17.971], [5.614, 6.345, 23.349], [9.116, 3.534, 23.402], [2.292, 7.729, 19.128], [2.118, 10.225, 21.882], [9.254, 9.19, 18.122], [5.616, 1.096, 23.351], [5.616, 4.975, 21.878], [7.456, 5.393, 17.585], [4.45, 3.22, 12.391], [7.367, 6.632, 19.229], [3.825, 1.478, 19.39], [7.366, 9.112, 21.591], [5.616, 10.225, 21.881], [9.116, 8.783, 23.402], [5.616, 3.537, 23.406], [7.362, 1.519, 19.418], [3.864, 6.386, 21.392], [5.442, 7.509, 19.311], [7.398, 8.363, 17.81], [3.837, 0.156, 17.887], [5.687, 5.136, 19.742], [3.866, 3.86, 21.592], [3.866, 7.637, 22.979], [5.584, 4.497, 15.233], [7.525, 2.632, 17.715], [7.366, 2.39, 22.98], [4.07, 0.82, 15.835], [3.521, 4.447, 15.797], [3.866, 9.11, 21.592], [0.072, 6.151, 14.758], [0.977, 1.863, 15.902], [3.842, 6.255, 19.293], [9.118, 10.225, 21.879], [0.37, 9.111, 21.592], [2.116, 4.975, 21.879], [7.365, 3.861, 21.59], [5.789, 0.009, 19.722], [2.151, -0.04, 19.783], [4.246, 2.63, 16.793], [9.036, 5.195, 19.717], [2.135, 0.221, 16.162], [9.116, 1.093, 23.352], [0.365, 6.386, 21.394], [0.125, 5.423, 17.649], [1.427, 3.847, 15.824], [5.776, 3.927, 17.835], [4.089, 6.561, 14.812], [5.059, 5.101, 13.094], [5.41, 9.175, 18.107], [7.28, 5.072, 13.043], [10.01, 9.442, 13.352], [8.814, -0.016, 19.616], [9.263, 7.661, 19.432], [2.114, 6.048, 16.201], [2.185, 2.503, 19.238], [0.022, 2.53, 17.555], [7.955, 7.492, 15.16], [-0.246, 8.258, 15.027], [7.677, 5.386, 15.218], [2.822, 2.812, 12.945], [2.832, 2.168, 14.705], [9.37, 4.315, 15.947], [-0.13, 1.345, 14.448], [2.038, 6.474, 13.236], [7.35, 9.218, 15.516]]}, "run_times": ["melt and quench of 2 cells with the learned potential PET-MAD, 64 runs (165 atoms): 2,220 to 6,643 s each on 4 vCPUs (AMD EPYC, Intel Xeon).", "r²SCAN relaxation in VASP, 127 runs (165 atoms): 1,233 to 15,288 s each on 16 vCPUs (AMD EPYC, Intel Xeon).", "HSE06 single point in VASP, 4 runs (165 atoms): 1,239 to 1,842 s each on 16 vCPUs (AMD EPYC, Intel Xeon)."]}